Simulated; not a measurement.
{"formula": "MgCdP2O7", "space_group": "C2", "property": "refractive index and optical absorption", "method": {"name": "r²SCAN by independent particles, moved to HSE06's gap, without excitons, local fields, phonons or spin–orbit coupling", "program": "dft", "known_error": "In our tests on 54 crystals with direct gaps over 1.2 eV, it missed the refractive index measured below the gap by 3% on average, while Abbe numbers were about a quarter too high, and absorption near the edge was often only half the measured."}, "notes": ["The remaining notes are on the crystal's structure and ground state.", "The gap in r²SCAN is typically 20 to 30% too narrow, by our tests."], "values": {"refractive_index_at_long_wavelengths": 1.66, "electronic_permittivity": 2.77, "refractive_index_at_589_nm": 1.68, "refractive_index_at_589_nm_by_polarisation": {"at 20° from c": 1.66, "along b": 1.69, "at 32° from a": 1.69}, "birefringence_at_long_wavelengths": 0.025, "birefringence_at_589_nm": 0.026, "abbe_number": 74, "onset_of_direct_absorption_at_1_per_μm_eV": 6.42, "onset_above_band_gap_eV": 0.65, "onset_of_direct_absorption_at_10_per_μm_eV": 7.5, "direct_absorption_at_589_nm_per_μm": 0, "efficiency_of_an_ideal_solar_cell_0.5_μm_thick_by_direct_absorption_percent": 0.0}, "structure": {"cell": {"a": 6.637, "b": 8.513, "c": 4.538, "beta": 101.86}, "sites": [["Mg", "2a", 0, 0, 0], ["Cd", "2a", 0, 0.615, 0], ["P", "4c", 0.2127, 0.3222, 0.4118], ["O", "2b", 0, 0.3747, 0.5], ["O", "4c", 0.1327, 0.8173, 0.2908], ["O", "4c", 0.1886, 0.1672, 0.2457], ["O", "4c", 0.2464, 0.9594, 0.7858]], "relaxed_in": "r²SCAN", "starting_structure": "a guess, made by putting other elements into another crystal's structure, and relaxing or resizing it with learned potentials"}, "ground_state": {"method": "r²SCAN", "program": "dft", "energy_above_hull_meV_per_atom": 0, "magnetic_order": "none"}, "notes_on_the_results": {"notes": ["Every transition is moved up by 1.23 eV, which makes the least direct gap 6.25 eV, as in HSE06. The band gap in HSE06 is 5.77 eV, and without phonons nothing is absorbed between the two.", "The transition across r²SCAN's least direct gap, at Γ, is weak: its Kane energy 2|p|²/m is 0.35 eV, as a mean over polarisations. The first transition at that point whose mean Kane energy is 1 eV or more lies 1.18 eV higher.", "Some polarisation reaches 1 per μm at 6.31 eV, and at 6.80 eV all of them do, a spread of 0.48 eV. The first polarisation lies at 30° from c and the last at 30° from a, 79° apart.", "Up to 13 eV, the mean ε₂, smoothed by 0.1 eV, has peaks of 1.3 at 8.7 eV and 3.6 at 11.2 eV.", "The onsets share the error of HSE06's gap. In our tests on crystals other than halides to which it gave 4 to 6 eV, HSE06 missed 14 measured band gaps by 0.4 eV on average, nearly always too narrow, and 28 edges of absorption by as much, either way."]}, "run_times": {"this_property": ["HSE06 single point with band energies (11 atoms, 48 k-points, bands at 3 k-points): 9 s on 16 vCPUs (AMD EPYC).", "r²SCAN single point with independent-particle optics (11 atoms, 144 k-points, 72-point k-mesh for the optics, 71 bands, k·p interpolation between the k-points): 50 s on 4 vCPUs (Intel Xeon).", "r²SCAN single point with independent-particle optics (11 atoms, 144 k-points, 1 k-point for the optics, 20 empty bands): 32 s on 4 vCPUs (Intel Xeon).", "Together these used 7.9 vCPU-minutes."]}}